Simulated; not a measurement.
{"formula": "Ga3Al2", "space_group": "Fdd2", "property": "electric field gradients and quadrupole couplings", "method": {"name": "r²SCAN", "program": "dft", "known_error": "In our tests on 74 crystals, 83 quadrupole couplings of various elements lay typically 10% from the measured ones, and within 25% four times in five, though small ones can be far off."}, "notes": ["The gradients are for atoms at rest. Vzz is the tensor's principal value of largest size. A coupling is the size of eQVzz/h, for the isotope's tabulated quadrupole moment Q (Stone, IAEA, INDC(NDS)-0833, 2021). A site's number counts its element's sites in the structure's order.", "The remaining notes are on the crystal's structure and ground state.", "Another structure of this formula, one from Alexandria in space group P1, lies 5 meV per atom below the crystal."], "caution": "Some of these results are doubtful; see the notes after them.", "structure": {"cell": {"a": 5.917, "b": 13.453, "c": 8.76}, "sites": [["Ga", "8a", 0, 0, 0], ["Ga", "16b", 0.055, 0.0992, 0.5985], ["Al", "16b", 0.0501, 0.3032, 0.5304]], "relaxed_in": "r²SCAN", "starting_structure": "a calculated one from the Alexandria database"}, "values": {"sites": {"Ga1": {"Vzz_1e21_V_per_m2": 4.18, "asymmetry": 0.37, "isotope": "69Ga", "quadrupole_coupling_size_MHz": 17.3, "highest_NQR_line_MHz": 8.83}, "Ga2": {"Vzz_1e21_V_per_m2": -3.23, "asymmetry": 0.88, "isotope": "69Ga", "quadrupole_coupling_size_MHz": 13.4, "highest_NQR_line_MHz": 7.5}, "Al": {"Vzz_1e21_V_per_m2": -0.84, "asymmetry": 0.86, "Vzz_axis": "towards a neighbouring Al", "isotope": "27Al", "quadrupole_coupling_size_MHz": 2.97, "highest_NQR_line_MHz": 0.805}}}, "ground_state": {"method": "r²SCAN", "program": "dft", "energy_above_hull_meV_per_atom": 121, "magnetic_order": "none"}, "notes_on_the_results": {"notes": ["By Löwdin's projections, Al's p orbital along the axis of Vzz holds 0.65 electrons, and the two across it 0.61 each on average. These counts move charge from anions to cations, so they compare only between sites with like neighbours, and to about 0.03 electron. In our tests an imbalance of under 0.2 electron followed the gradient poorly.", "At Ga1 and Ga2, a coarser mesh of k-points may change the gradient by up to a quarter, or by 0.04 × 10²¹ V/m² where it is small.", "Where the asymmetry is near 1, Vzz's sign and axis say little."]}, "run_times": {"this_property": ["r²SCAN single point with electric field gradients, 2 runs (10 atoms): 16 s (1,152 k-points) and 34 s (2,304 k-points) on 16 vCPUs (Intel Xeon).", "r²SCAN single point (10 atoms, 504 k-points): 31 s on 4 vCPUs (Intel Xeon).", "Together these used 15 vCPU-minutes."]}}